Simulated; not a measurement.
{"formula": "NiCl2", "space_group": "R-3m", "property": "barrier to an ion's migration", "of": {"ion": "Ni", "charge": 2, "mechanism": "interstitial", "path": "the easiest"}, "method": {"name": "HSE06 in a supercell, on paths from nudged elastic bands in the learned potential PET-OMat", "program": "The DFT code, with UPET 0.3.1 and ASE 3.30 for the paths", "known_error": "In our tests on 21 barriers of charged defects in insulators, nearly all of them vacancies, HSE06 missed the measured one by 0.16 eV on average and was too low in 17, where r²SCAN missed by 0.13 eV; none of those tests was on a magnet."}, "notes": ["The barrier is the least energy, above the lowest form of one isolated interstitial, at which the hops that were found join into an endless path. The energy to make the interstitial, its binding to other defects, and zero-point motion are left out.", "The potential's own figures and the hops' lengths come from structures that the learned potential PET-OMat relaxed and DFT didn't. The potential was trained on PBE, and has no notion of charge.", "HSE06 samples the supercell's whole zone with one special k-point.", "The search follows a limited number of forms and hops, and can miss a lower path.", "Fixed settings of the search for hops, unless a run says otherwise: BFGS relaxes the defect's forms to 0.015 eV/Å or for 150 steps, whichever comes first. Each hop is first relaxed halfway along, in up to 5 of the roomiest ways past the atoms in between. Only hops that may bear on a barrier, and a few more, get a band, by one of those ways. Another way gets one only if its middle lies below that band's top, so a lower way can be missed. A band starts with 5 to 9 images between its ends, and has springs of 1 eV/Å² and the improved tangent. FIRE moves it to 0.3 eV/Å or for 25 steps, and then, with its top image climbing and looser limits for the others, to 0.04 eV/Å or for 80 steps. A band that passes a resting place is split there. A top image that hasn't settled is then moved on its own, by BFGS. A hop is given up if its ends relax to other places, if over 0.12 eV/Å is left on its top image, or if an atom jumps over 2.2 Å between images. In a larger cell BFGS relaxes each form and saddle to 0.01 eV/Å or for 110 steps, with a saddle kept from moving along its unstable mode, or along its band if none is found. It counts as lost there if its fastest atom's distance to one of its 4 nearest neighbours changes by over 0.3 Å. Any band still running 120 minutes into the search is stopped, and so is any relaxation at 180 minutes.", "Fixed settings of the denser bands in PET-OMat: up to 12 hops that still have no saddle, and may decide the easiest path or the barrier that was asked for, get such bands from two starts, and keep the lower. Those have 7 to 35 images between their ends, whatever number the run has set, and springs of 5 eV/Å². FIRE moves them whole for up to 250 steps, and only then do their top images climb, by BFGS. They are given up 220 minutes into the search, and in this potential the search's other two limits on time are 180 minutes longer than usual.", "Fixed settings of DFT's correction of a hop: it takes up to 10 quasi-Newton steps, which start from the potential's force constants and move no atom over 0.2 Å. They end once the next is predicted to change the energy by under 0.02 eV, or 0.06 after the last that is allowed, and that change is added. A saddle whose first forces reach 0.15 eV/Å (rms) is also tested by a step off it, if any step is left. HSE06 takes its own such steps after the semilocal functional's, from that one's geometry and force constants wherever it has settled the cell.", "The remaining notes are on the crystal's structure and ground state.", "In our tests on five chlorides and bromides, the gap in r²SCAN with a U was up to 1.5 eV too narrow.", "r²SCAN+U+rVV10 can choose the wrong magnetic order, or give one to a crystal that really has none."], "caution": "Some of these results are doubtful; see the notes after them.", "values": {"barrier_eV": 1.16, "path_crosses_the_crystal": "in the ab plane", "hops_calculated_in_DFT": [{"between": "form A and form B", "length_Å": 2.03, "saddle_above_the_lowest_form_eV": 1.16}], "energy_above_the_lowest_form_eV": {"form A": 0.0, "form B": 1.07, "form C": 1.11}, "neighbours_of_the_moving_ion": {"at_the_limiting_saddle": "4 Cl at 2.19 to 2.49 Å, 1 more Cl at 2.99 Å and 2 Ni at 3.11 to 3.28 Å", "nearest_other_atom_there": "Cl at 3.33 Å", "nearest_Cl_there_had_they_not_moved": "1.89 to 2.96 Å"}, "by_the_learned_potential_alone": {"barrier_without_size_correction_eV": 0.52, "energies_along_the_limiting_hop_without_size_correction_eV": [0.0, 0.12, 0.39, 0.52, 0.45, 0.3, 0.22], "limiting_hop_bows_by_Å": 0.0}}, "structure": {"cell": {"a": 3.467, "c": 17.229}, "sites": [["Ni", "3a", 0, 0, 0], ["Cl", "6c", 0, 0, 0.2562]], "relaxed_in": "r²SCAN+U+rVV10 (U = 2.4 eV on Ni)", "starting_structure": "a measured one from the Crystallography Open Database"}, "ground_state": {"method": "r²SCAN+U+rVV10", "program": "dft", "energy_above_hull_meV_per_atom": 0, "magnetic_order": "antiferromagnetic"}, "notes_on_the_results": {"notes": ["The supercell has 96 atoms and repeats every 13.9 Å, with the crystal's lattice held. The interstitial is made by adding Ni²⁺, against a uniform background charge, so no polaron goes with it. The lattice is r²SCAN+U+rVV10's, and HSE06's own could give another barrier. Nothing is added to HSE06 for the dispersion forces that the ground state's method has. The potential has no notion of charge, so its own energies may be those of another charge.", "As the potential relaxes it in this supercell, without DFT, the interstitial can rest in several forms. Form A is at (0.33, 0.67, 0.17), with 6 Cl at 2.43 Å and 6 Ni at 3.53 Å. Form B, which is 0.21 eV higher, is at (0.00, 0.00, 0.13), with 4 Cl at 2.21 to 2.28 Å and 1 Ni at 2.53 Å. Form C, which is 0.43 eV higher, is a pair of Ni atoms 2.57 Å apart, in place of one on a site of Ni.", "The path that was followed crosses the crystal in the ab plane. With other hops, which only the potential followed here and puts no higher than the limiting one, a path crosses the crystal in all three directions.", "The barrier isn't corrected for the strain between the defect and its periodic copies, which is often worth 0.1 eV. The potential's correction, from a cell of 288 atoms (14.0 Å), wasn't applied, since the potential misses HSE06's energy for a form or saddle here by over 0.2 eV. The potential's own barrier is about the same in both cells, at 0.52 and 0.53 eV.", "For comparison, r²SCAN+U+rVV10 by the DFT code puts the limiting saddle 1.39 eV above the same form of the interstitial, in the same supercell, where HSE06 has 1.16.", "The supercell's net moment is 2.0 μB with the interstitial at rest, and 2.0 at the saddle, where the moving Ni has 1.7. Each was started from one pattern of spins, and other states of the spins or orbitals, which weren't searched, could shift the barrier. Hops that differ only in the spins of their two sites count as one, so another of them may be lower.", "On the interstitial as r²SCAN+U+rVV10 had relaxed it, HSE06 found forces of 0.11 eV/Å (rms), and took 1 step, which moved atoms by up to 0.02 Å. On the saddle as r²SCAN+U+rVV10 had relaxed it, HSE06 found forces of 0.12 eV/Å (rms), and took 6 steps, which moved atoms by up to 0.41 Å.", "Of 4 candidate hops, the potential has a finished band for 3. The search dropped 1 of the 4 beforehand, for lying over about 5 eV halfway or for sliding to another resting place. With no correction for the cell's size, it has the limiting hop's top at 0.52 eV. The lowest hop that this calculation left to the potential is one from form B to form C, in which 2 atoms move together, by 1.27 and 0.96 Å, with its top at 0.45 eV.", "For such a defect a potential can be much farther from DFT than for a simple ion in a salt. To the potential this lattice is squeezed, with a mean pressure of 1.2 GPa, which can shift its own values. PET-OMat takes no spins as input, and learned mostly from parallel ones.", "In the supercell the potential has 0.52 eV for the saddle that limits its own easiest path, and on the same structures, with no atom moved, a second potential, MACE-MPA-0, has 0.42 eV."]}, "run_times": {"this_property": ["PBEsol+U single point (6 atoms, 25 k-points, spin-polarised): 5 s on 4 vCPUs (AMD EPYC).", "HSE06 single point, 2 runs (6 atoms, 25 k-points, spin-polarised): 5 to 7 s each on 16 vCPUs (AMD EPYC).", "HSE06 single point, 13 runs (97 atoms, 1 k-point, spin-polarised, charged cell): 1.9 to 6.5 min each on 32 vCPUs, summing to 60 min.", "r²SCAN+U+rVV10 single point (6 atoms, 25 k-points, spin-polarised): 5 s on 4 vCPUs (AMD EPYC).", "r²SCAN+U+rVV10 single point, 22 runs (97 atoms, 1 k-point, spin-polarised, charged cell): 42 s to 3.9 min each on 16 vCPUs, summing to 27 min.", "The learned potential PET-OMat, relaxations and nudged elastic bands for an interstitial's hops, then single points of the smaller cell in MACE-MPA-0 (97 atoms, at least 3 paths, minima and saddles relaxed again with 289 atoms): 3.0 min on 16 vCPUs (AMD EPYC).", "The learned potential PET-OMat, finite-difference Hessian to precondition DFT's steps, 4 runs (97 atoms): 67 to 74 s each on 4 vCPUs (AMD EPYC), summing to 4.6 min.", "Together these used 41 vCPU-hours."]}}